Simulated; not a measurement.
{"formula": "SrBiSe2F", "space_group": "P4/nmm", "property": "point defect", "of": {"defect": "F vacancy"}, "method": {"name": "DD-RSH-CAM supercell at one k-point, with the atoms held where r²SCAN+rVV10 left them after a search in PBEsol, and corrected for its size", "program": "VASP 6.6.1, with our DFT code for the band gap and the permittivities, and pydefect 0.10.1 for the correction", "known_error": "Seven anion vacancies' levels were 0.2 eV from measured ones on average."}, "notes": ["Charges from +1 to −1 were calculated, in a supercell of 80 atoms whose images lie 11.7 Å apart. There, at one mean-value k-point, away from Γ, VASP relaxed five defect structures with PBEsol, and then, with r²SCAN+rVV10, the best at each charge that the defect held. A relaxation stops, often at its first step in the second functional, once it is predicted to gain under 4 meV more in the first or 8 meV in the second, and that gain is counted. One that runs out of steps may have up to 50 meV left. The size correction (after Kumagai and Oba) uses a static permittivity taken as 16 to over 200 by axis. In our DFT code's perturbation theory with r²SCAN a polar vibration is imaginary, at 40i cm⁻¹, so the crystal has no static permittivity of its own, and that vibration is taken as real and very soft.", "A shallow level's depth isn't the hybrid's own, since the model takes its mass and permittivity from the study in r²SCAN. In our tests on seven alkali halides, DD-RSH-CAM's gap was within 0.45 eV of the measured one in five, and 0.8 and 1.3 eV too wide in the two fluorides. So this gap may be too wide, and levels may lie nearer one edge or both than is given.", "The remaining notes are on the crystal's structure and ground state.", "The ground state's two gaps alone don't show whether spin–orbit coupling has inverted the bands.", "Without spin–orbit coupling, the gap in r²SCAN+rVV10 of a compound of Pb, Bi or Po can be far wider than the real one, as it is in PbTe and Bi₂Te₃.", "With spin–orbit coupling a gap in r²SCAN+rVV10 is usually too narrow, unless the bands are inverted, so it needn't be nearer the real one than the gap without."], "caution": "Some of these results are doubtful; see the notes after them.", "structure": {"origin_choice": 2, "cell": {"a": 4.143, "c": 14.498}, "sites": [["Sr", "2c", 0.25, 0.25, 0.0959], ["Bi", "2c", 0.25, 0.25, 0.6334], ["Se", "2c", 0.25, 0.25, 0.396], ["Se", "2c", 0.25, 0.25, 0.8141], ["F", "2a", 0.75, 0.25, 0]], "relaxed_in": "r²SCAN+rVV10", "starting_structure": "a calculated one, made by putting other elements into a structure from the Materials Project or the Crystallography Open Database and relaxing it with the learned potential PET-OMat"}, "values": {"host_band_gap_eV": 0.93, "stable_charges": [1, 0], "transition_levels": [{"charges": "+1/0", "above_valence_band_eV": 0.93, "below_conduction_band_eV": 0.0, "kind": "shallow donor"}]}, "ground_state": {"method": "r²SCAN+rVV10", "program": "our DFT code", "energy_above_hull_meV_per_atom": 7, "magnetic_order": "none"}, "notes_on_the_results": {"notes": ["By its imaginary polar vibration the perfect crystal would distort at 0 K, and these numbers are for the undistorted form.", "VASP then ran DD-RSH-CAM on two of the defect's structures and on the perfect cell, with the atoms held. Those are the states that were stable in r²SCAN or might become so, and the hybrid hasn't tested any other charge. The valence-band top is the perfect cell's highest level, moved by r²SCAN's step from its k-point to the true top, and the gap of 0.9 eV is DD-RSH-CAM's by our DFT code. These values leave out spin–orbit coupling, which narrows the ground state's gap by 0.48 eV. DD-RSH-CAM's share of exact exchange falls from 100% at short range to 7% at long range, which is the inverse of the crystal's electronic permittivity, and is half way between at 0.4 Å.", "As the Fermi level rises through the gap, the defect's charge goes from +1 to 0. (+1/0) is shallow: no deeper state of its electron was found, and a hydrogen-like model with a calculated band mass of 0.2 free-electron masses binds it by under 0.01 eV. No negative state was found to be stable in the gap.", "Counting from the valence-band top, the study from r²SCAN+rVV10's energies, in HSE06's gap of 1.0 eV, has (+1/0) shallow, under 0.01 eV from the conduction-band bottom by a hydrogen-like model.", "At a charge of +1, its 4 nearest Sr (at first 2.49 Å away) move about 0.2 Å outwards, and its 4 nearest F (at first 2.93 Å away) move about 0.15 Å inwards.", "In DD-RSH-CAM some of the charge is in a band at a charge of 0, so that state is left out.", "These further numbers aren't settled. A state at a charge of 0 isn't counted, since some of the charge is in a band. If it is counted, then by DD-RSH-CAM's own states, at +1 and 0, (+1/0) lies 0.65 eV inside the conduction band. The energy of so spread an electron depends on the cell. At its one k-point, the perfect crystal's lowest empty level lies 0.72 eV above the conduction-band bottom, and the electron gains up to 0.11 eV by exchange with itself."]}, "run_times": {"this_property": ["Our DFT code, r²SCAN DFPT permittivity and Born charges with their ground state (10 atoms, 128 k-points, 1,024-point k-mesh for the density and further k-points of its own for the field's response): 62 s on 16 vCPUs (AMD EPYC).", "Our DFT code, RPA@r²SCAN dielectric matrix at one q-point with its ground state (10 atoms, 4 k-points, 1,038 empty bands, 150 eV screening cutoff): 44 s on 16 vCPUs (AMD EPYC).", "Our DFT code, DD-RSH-CAM single point (10 atoms, 98 k-points): 95 s on 16 vCPUs (Intel Xeon).", "Our DFT code, DD-RSH-CAM's screened stand-in single point with band energies (10 atoms, 98 k-points, bands at 2 k-points): 98 s on 16 vCPUs (AMD EPYC).", "Our DFT code, r²SCAN single point, 2 runs (10 atoms): 9 s (32 k-points) and 15 s (243 k-points) on 4 vCPUs (AMD EPYC).", "Our DFT code, r²SCAN single point with band energies (10 atoms, 128 k-points, bands at 79 k-points): 9 s on 16 vCPUs (AMD EPYC).", "Our DFT code, r²SCAN single point with band energies, 4 runs (10 atoms, 128 k-points): from 12 s (bands at 14 k-points) to 15 s (bands at 24 k-points) on 4 vCPUs (AMD EPYC), summing to 52 s.", "Our DFT code, HSE06 single point with band energies (10 atoms, 98 k-points, bands at 3 k-points): 98 s on 16 vCPUs (AMD EPYC).", "Our DFT code, r²SCAN single point with band energies (10 atoms, 98 k-points, bands at 4 k-points): 12 s on 4 vCPUs (Intel Xeon).", "Our DFT code, r²SCAN DFPT Γ-point phonons, permittivity and Born charges with their ground state (10 atoms, 128 k-points, 1,024-point k-mesh for the density and further k-points of its own for the field's response): 53 s on 16 vCPUs (AMD EPYC).", "pydefect, finite-size charge corrections, 5 runs: 3 to 5 s each on 4 vCPUs, summing to 20 s.", "Its runs, timed or not, include those on the perfect crystal, and the semilocal search for the defect's structures."]}}